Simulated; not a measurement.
{"formula": "Sc5Pd3", "space_group": "P6_3/mcm", "property": "plasma frequency and Fermi velocity", "method": {"name": "r²SCAN", "program": "The DFT code and BoltzTraP2 26.3.1", "known_error": "In our tests on 28 metals, its plasma frequencies missed the measured ones by 13% in the median and were mostly too high, most of all in the magnets Fe and FeSn, at 1.7 and 2.6 times the measured."}, "notes": ["BoltzTraP2 interpolated the bands from 6600 irreducible k-points. The sums over the Fermi surface are at 300 K, without spin–orbit coupling. The plasma frequency is Drude's, unscreened. All electrons are taken to have one mean free path λ, which isn't calculated. Correlations that make electrons heavier are left out."], "structure": {"cell": {"a": 8.03, "c": 5.63}, "sites": [["Sc", "4d", "1/3", "2/3", 0], ["Sc", "6g", 0.2387, 0, 0.25], ["Pd", "6g", 0.5986, 0, 0.25]], "relaxed_in": "r²SCAN", "starting_structure": "a calculated one, made by putting other elements into a structure from the Materials Project or the Crystallography Open Database and relaxing it with the learned potential PET-OMat"}, "values": {"plasma_frequency_eV": 2.43, "rms_fermi_velocity_1e5_m_per_s": 2.22, "resistivity_times_mean_free_path_1e-16_ohm_m2": 19.7, "lowest_plasma_frequency_eV": 2.22, "highest_plasma_frequency_eV": 2.79, "resistivity_times_mean_free_path_along_best_axis_1e-16_ohm_m2": 15.5, "resistivity_times_mean_free_path_along_worst_axis_1e-16_ohm_m2": 22.9}, "ground_state": {"method": "r²SCAN", "program": "dft", "energy_above_hull_meV_per_atom": 35, "magnetic_order": "none"}, "notes_on_the_results": {"notes": ["The plasma frequency is 2.22 eV in the ab plane and 2.79 along c, with a root mean square of 2.43. On their own k-mesh, these sums have 0.90 states per eV and atom at the Fermi level.", "The resistivity times λ is 22.9 × 10⁻¹⁶ Ω m² in the ab plane and 15.5 along c, with a harmonic mean of 19.7."]}, "run_times": {"this_property": ["r²SCAN single point with band energies, 23 runs (16 atoms, 175 k-points): from 11 s (bands at 35 k-points) to 2.3 min (bands at 825 k-points) on 16 vCPUs, summing to 18 min.", "BoltzTraP2, band interpolation and Boltzmann transport, 6 runs (16 atoms, 10 bands): from 2 s (35 irreducible k-points) to 54 s (2,448 irreducible k-points) on 4 vCPUs (AMD EPYC), summing to 76 s.", "BoltzTraP2, band interpolation and Boltzmann transport (16 atoms, 10 bands, 6,600 irreducible k-points): 6.0 min on 32 vCPUs (AMD EPYC).", "Together these used 8.2 vCPU-hours."]}}